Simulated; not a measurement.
{"formula": "NiCrN2", "space_group": "I-42d", "property": "orbital make-up of the electronic states", "method": {"name": "r²SCAN, with Löwdin's projections of the states", "program": "our DFT code", "known_error": "In our tests on 61 crystals, our DFT code and VASP agreed within 0.05 eV on a centre and 1 point on a share nine times in ten, but another choice of orbitals often changes a share by 10 to 60% of itself, and typically moves a centre by 0.1 eV, or by 0.3 for an early metal's d and 0.7 for a metal's p."}, "notes": ["Our DFT code projects the states on free atoms' orbitals, made orthogonal by Löwdin's method, and our own script averages over energy, so counts and shares are approximate.", "A shell's centre is the mean energy of the middle 80% of its filled states, over all its element's atoms, and its marks are the means around their 10% and 90% points. Its count includes its share of the bonds, so a formally empty shell has one too.", "What a shell has below the lowest energy that is counted, as in the 2s bands of N, O and F, is left out, so its count can be short.", "Energies are from the Fermi level, and states are counted down to −12 eV. A shell may have gaps between its marks, so its centre is a mean and needn't be a level. Weight in a distant band can pull a mark far out, and the centre too.", "Densities of states are of both spins, and are converged to about 5%, except beside narrow peaks and in dips. Those at the Fermi level are averaged over about 0.1 eV, so beside a steep edge they take in its tail.", "The rest of the states lies in shells that aren't named, such as most elements' outer s, or in no orbital, as between the atoms. Most metals' empty p shells aren't projected on, so their neighbours' counts and shares take in part of that weight.", "The remaining notes are on the crystal's structure and ground state.", "r²SCAN can give a metal moments that are too large, or that the real one lacks, and can choose the wrong order."], "structure": {"cell": {"a": 4.354, "c": 8.671}, "sites": [["Ni", "4a", 0, 0, 0], ["Cr", "4b", 0, 0, 0.5], ["N", "8d", 0.2715, 0.25, 0.125]], "relaxed_in": "r²SCAN", "starting_structure": "a calculated one from the Alexandria database"}, "values": {"filled_shells": {"Ni 3d": {"electrons_per_atom": 8.4, "centre_eV": -2.65, "lower_mark_eV": -5.5, "upper_mark_eV": -1.0}, "Cr 3d": {"electrons_per_atom": 4.4, "centre_eV": -3.37, "lower_mark_eV": -6.3, "upper_mark_eV": -0.9}, "N 2p": {"electrons_per_atom": 4.2, "centre_eV": -4.97, "lower_mark_eV": -6.5, "upper_mark_eV": -1.9}}, "states_at_the_fermi_level_per_eV_per_atom": 0.28, "mean_states_per_eV_per_atom_in_ranges_from_the_fermi_level": {"−1.5 to 0 eV": 0.65, "−0.3 to 0 eV": 0.31, "0 to 0.3 eV": 0.22, "0 to 1.5 eV": 0.44}, "shares_at_the_fermi_level_percent": {"Ni 3d": 37, "Cr 3d": 32, "N 2p": 22, "the rest": 9}, "states_at_the_fermi_level_per_eV_per_atom_of_its_element": {"Ni 3d": 0.42, "Cr 3d": 0.36, "N 2p": 0.12}}, "ground_state": {"method": "r²SCAN", "program": "our DFT code", "energy_above_hull_meV_per_atom": 106, "magnetic_order": "ferrimagnetic"}, "notes_on_the_results": {"notes": ["Within 1.5 eV of the Fermi level the density of states, per eV and atom and averaged over about 0.1 eV, is highest (1.39) at −1.25 eV. It stays above half of that from −2.18 to −1.07 eV, which reaches beyond those 1.5 eV. Within 1.5 eV of the Fermi level it is lowest (0.20) at +0.25 eV."]}, "run_times": {"this_property": ["Our DFT code, r²SCAN single point with density of states (8 atoms, 9×9×9 k-mesh, 17×17×17 k-mesh for the density of states, spin-polarised): 76 s on 16 vCPUs (Intel Xeon)."]}}